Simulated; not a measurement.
{"formula": "EuGd(PO4)2", "space_group": "I-4m2", "property": "Mössbauer parameters", "of": {"nucleus": "151Eu"}, "method": {"name": "r²SCAN", "program": "dft", "known_error": "In our tests its isomer shifts missed 26 measured ones by 1.3 mm/s on average, of a range of 14."}, "notes": ["The parameters are for atoms at rest. Velocities are for the γ ray of 21.54 keV. The coupling is eQVzz, for the ground level's tabulated quadrupole moment Q of +903 mb (Stone, IAEA, INDC(NDS)-0833, 2021).", "The isomer shift is against EuF₃, from the density at the nucleus by a straight line that is fitted to the measured shifts of 26 sites. It spreads the shifts of Eu(II) about half as widely again as they are measured. For Eu(III) it has held only in oxides and a fluoride. Beside Cl and Br, r²SCAN left that ion partly divalent, and its shift 4 mm/s too low. We haven't compared this nucleus's calculated couplings with measured ones.", "Spin–orbit coupling is left out, which can move the gradients at and beside Eu and Gd. In our tests it moved some heavy elements' by next to nothing, and Bi's in Bi₂Se₃ by over half.", "The gradients are those of the magnetic state, whose order, uneven filling of the orbitals or slight distortion can give a site a gradient or an asymmetry that the structure's symmetry forbids.", "The line was fitted to shifts from −13.6 to +0.8 mm/s, so one outside that range may be further off.", "The remaining notes are on the crystal's structure and ground state.", "r²SCAN puts Eu's filled 4f levels too high, which narrows the gap of a compound of divalent Eu or closes it, and its volume can be 5% too small. It also binds trivalent Eu too weakly, by about 0.6 eV for each Eu atom beyond its usual error, in our test against measurement.", "Beside the open 4f shell of trivalent Ce, Eu or Yb, the gap in r²SCAN usually opens at the 4f levels, and was 4 to 8 times too narrow in our tests on five oxides.", "r²SCAN can choose the wrong magnetic order, or give one to a crystal that really has none."], "caution": "The crystal's structure or ground state is in some doubt; see the notes after the results.", "structure": {"cell": {"a": 7.013, "c": 6.115}, "sites": [["Eu", "2a", 0, 0, 0], ["Gd", "2c", 0, 0.5, 0.25], ["P", "2b", 0, 0, 0.5], ["P", "2d", 0, 0.5, 0.75], ["O", "8i", 0.1731, 0, 0.6557], ["O", "8i", 0.3277, 0, 0.0934]], "relaxed_in": "r²SCAN", "starting_structure": "a calculated one, made by putting other elements into a structure from the Materials Project or the Crystallography Open Database and relaxing it with the learned potential PET-OMat"}, "values": {"sites": {"Eu": {"isomer_shift_mm_per_s": 1.3, "quadrupole_coupling_mm_per_s": null}}}, "ground_state": {"method": "r²SCAN", "program": "dft", "energy_above_hull_meV_per_atom": 3, "magnetic_order": "ferromagnetic", "kind_of_order_is_decided_in_this_method": false}, "notes_on_the_results": {"notes": ["At Eu the calculation gives a quadrupole coupling eQVzz of +5.71 mm/s, from Vzz = +4.54 at right angles to c and η = 0.57, with Vzz in 10²¹ V/m².", "No quadrupole coupling is given as a value, since the f shell isn't half full, and this calculation can't be relied on for which of its orbitals are filled.", "No hyperfine field is given, since in our tests at Eu and Gd its contact part was 3 to 8 times the whole measured field.", "The remaining notes are on the crystal's structure and ground state.", "Its Eu has a moment of about 6 μB, which marks it as trivalent, or nearly so. The real trivalent ion has no moment in its ground state, since its orbital moment, which is left out here, cancels its spin. r²SCAN also puts its one empty majority-spin 4f level at or just above the Fermi level, which closes any real gap or makes it far too narrow.", "The magnetic order is undecided, since the lowest states are too close to rank with confidence.", "A distortion to a lower symmetry shifts atoms by up to 0.02 Å, which is averaged out in the structure that is given."]}, "run_times": {"this_property": ["r²SCAN single point with electric field gradients, 2 runs (24 atoms, 128 k-points, spin-polarised): 5.5 to 8.7 min each on 16 vCPUs."]}}